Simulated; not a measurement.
{"fragment": "Mo(CO)4", "formula": "MoC4O4", "face": "Mo₃Si(110)", "about": "Part of a network of reactions for the thermal atomic layer deposition of Mo3Si on itself. The slab was cut from the crystal at rev-vdW-DF2's lattice (a = 4.891 Å), and is 6.7 Å thick, with its lowest 44% of atoms held and Si outermost. In rev-vdW-DF2 it had the lowest surface energy of 15 endings of 5 low-index faces that aren't polar, each in its smallest cell, at chemical potentials midway between those of the film's equilibria with its two neighbouring solids. In rev-vdW-DF2's tests of this slab with Cl, CO and an adatom, a finer k-mesh than the energies' moved an energy of adsorption by up to 0.008 eV (0.5%), a wider cell (where the site was the same) by 0.005 eV (0.3%), and more held layers by 0.05 eV (3.1%), where the percentages are of those energies' mean size.", "method": "Plane-wave PAW DFT. rev-vdW-DF2 made the structures and vibrations, from starts that learned potentials proposed, and r²SCAN+rVV10, optB88-vdW and RPBE are single points on those structures. optB88-vdW is close kin to rev-vdW-DF2, so their agreement shows little, and RPBE has no dispersion, so it binds large fragments too weakly. A star marks what is adsorbed. Each fragment is alone in its cell on a clean face, where a film that grows is crowded and rough. Energies are electronic, with no zero-point energy unless they say so. The slab is Mo48Si24, with its lowest 32 atoms held, in a cell of 1.35 nm² by 25 Å, with a dipole correction. Its k-mesh is 2×2 shifted for structures and 3×3 shifted for energies, which are extrapolated from a Gaussian smearing of 0.2 eV. Each energy had a search for lower electronic states. rev-vdW-DF2's also tested for a magnet, and the other methods have spin only where it found one. Free molecules and solids were relaxed in rev-vdW-DF2 too, in cells and meshes of their own, and each method has one cutoff for them and the slab. Atoms count as bonded within 1.22 times the sum of their covalent radii plus 0.1 Å, and hollows of different stacking aren't told apart. Wavenumbers are with the slab held still, so by the reduced mass the stretch of a bond to one of its atoms is too low, by up to about half where that atom is much the lighter.", "search": "The learned potential PET-MAD relaxed 112 starts, which were made by docking it at random sites. It then tried 96 changes to the lowest. Another learned potential relaxed 144 more starts. DFT relaxed 5 of the proposed structures.", "known_errors": ["Against 9 binding energies of H, O and small molecules on Ru, Rh and Ir, derived from measurements, the mean absolute error was 0.33 eV (29% of the mean size) in rev-vdW-DF2, 0.49 (43%) in r²SCAN+rVV10, 0.33 (29%) in optB88-vdW and 0.29 (25%) in RPBE. In rev-vdW-DF2, all of them were too strong. RPBE's error is mostly that of NH₃ and two alkanes, which it binds too weakly or not at all. In rev-vdW-DF2, 7 differences between them of over 0.2 eV (0.61 on average) were 25% off, and 100% had the right sign. So rev-vdW-DF2 missed our pass mark (0.2 eV and 25%, with differences under 50% off and 85% right in sign). Trends between faces are barely tested. No measured case had a halogen, a precursor or a large ligand, or was on Mo or a compound.", "In all 26 whole reactions that were checked against tabulated enthalpies (of metal halides, carbonyls and RuO₄), all four methods put the way from the gaseous precursor to the film too far uphill, by a mean 1.6 to 1.9 eV a molecule (47% to 57% of the mean size). Their spread doesn't show this error, and how it's shared among the steps is unknown.", "A random 75 early fragments were searched again, about three times as hard and from another seed. In rev-vdW-DF2 that found a state over 0.1 eV lower (3% of a mean formation energy) in 6 of them, by at most 0.8 eV. The larger ones among them had had about 50 to 65 starts on PET-MAD, where later ones have 112."], "first_starts_that_became_something_else_on_PET-MAD": {"Mo(CO)3* + CO*": 26, "MoOC(CO)3*": 1, "Mo(OCCO)(CO)2*": 1}, "formation_energy_eV": {"reaction": "Mo(solid) + 4 CH4(g) + 4 H2O(g) → Mo(CO)4* + 12 H2(g)", "rev-vdW-DF2": 5.81, "r²SCAN+rVV10": 6.85, "optB88-vdW": 5.34, "RPBE": 6.94, "range": "1.60 eV, 26% of their mean size (1.51 eV without RPBE)", "signs": "agree"}, "in_rev-vdW-DF2": {"bonded": "Mo to 2 Mo and 2 Si", "bonds_to_the_slab_Å": {"Mo1–Si(s)": [2.74, 2.75], "Mo1–Mo(s)": [2.89, 2.89]}, "own_bonds_Å": {"Mo1–C2": 2.04, "C2–O3": 1.16, "Mo1–C4": 2.0, "C4–O5": 1.16, "Mo1–C6": 2.04, "C6–O7": 1.16, "Mo1–C8": 2.0, "C8–O9": 1.16}, "bader_charge_e": -0.19, "bader_charges_e": {"Mo1": 1.03, "C2": 0.77, "O3": -1.11, "C4": 0.83, "O5": -1.1, "C6": 0.77, "O7": -1.11, "C8": 0.83, "O9": -1.1}, "work_function_eV": {"clean": 4.7, "with_it": 5.18}, "d_band_centre_of_the_bonded_atoms_when_clean_eV": -0.28, "largest_move_of_a_slab_atom_Å": 0.06, "wavenumbers_cm-1": "34 35 42 56 67 78 84 98 103 113 154 348 367 396 399 424 435 443 457 504 516 538 562 1915 1941 1950 2004", "poses_and_their_eV_above_it_on_the_structures_mesh": [["Mo to 2 Mo and 2 Si", 0.0], ["Mo to 3 Mo and 2 Si", 0.34]], "structure_Å": "Mo1 0.00 0.00 1.85; C2 1.90 0.69 2.18; O3 2.89 1.12 2.60; C4 -0.51 1.41 3.18; O5 -0.83 2.22 3.93; C6 -1.90 -0.69 2.18; O7 -2.88 -1.13 2.60; C8 0.51 -1.41 3.18; O9 0.83 -2.22 3.94; Mo(s) -1.59 -0.10 -0.57; Mo(s) 1.59 0.10 -0.57; Si(s) 0.07 -2.07 0.04; Si(s) -0.07 2.06 0.04"}, "doubts": ["Some of these results are doubtful; see the notes after them."], "notes_on_the_results": {"doubts": ["In DFT 2 of its 5 starts didn't stay whole, and the lowest of those became Mo(CO)3* + CO*, so this minimum may be a high and short-lived one, whose energy is no guide to how strongly the face binds it."]}, "run_times": ["a search for a fragment's poses with the learned potential PET-MAD (81 atoms): 1,074 s on 16 vCPUs (AMD EPYC).", "relaxations with a learned potential, and not DFT (81 atoms): 42 s on one shared H100.", "rev-vdW-DF2 relaxation of a slab, 6 runs (72 to 81 atoms): 31 to 481 s each on 16 vCPUs (AMD EPYC).", "rev-vdW-DF2 single point on a slab, with a search for lower electronic states, 3 runs (72 to 81 atoms): 15 to 413 s each on 16 vCPUs (AMD EPYC).", "r²SCAN+rVV10 single point on a slab, with a search for lower electronic states, 2 runs (72 to 81 atoms): 108 to 278 s each on 16 vCPUs (AMD EPYC).", "optB88-vdW single point on a slab, with a search for lower electronic states, 2 runs (72 to 81 atoms): 43 to 67 s each on 16 vCPUs (AMD EPYC, Intel Xeon).", "RPBE single point on a slab, with a search for lower electronic states, 2 runs (72 to 81 atoms): 35 to 60 s each on 16 vCPUs (AMD EPYC).", "rev-vdW-DF2 force constants of an adsorbate by finite differences in the DFT code, 2 runs (81 atoms): 471 to 748 s each on 16 vCPUs (AMD EPYC)."]}